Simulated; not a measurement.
{"formula": "V2RhPt8", "space_group": "C2/m", "property": "electric field gradients and quadrupole couplings", "method": {"name": "r²SCAN", "program": "dft", "known_error": "These runs use the DFT code's usual PAW data, as the ground state did."}, "notes": ["The gradients are for atoms at rest. Vzz is the tensor's principal value of largest size. A coupling is the size of eQVzz/h, for the isotope's tabulated quadrupole moment Q (Stone, IAEA, INDC(NDS)-0833, 2021). A site's number counts its element's sites in the structure's order.", "Spin–orbit coupling is left out, which can move the gradients at and beside Pt. In our tests it moved some heavy elements' by next to nothing, and Bi's in Bi₂Se₃ by over half.", "The gradients are those of the magnetic state, whose order, uneven filling of the orbitals or slight distortion can give a site a gradient or an asymmetry that the structure's symmetry forbids. Where it makes a site's atoms differ, the largest is given. An NQR line leaves out the hyperfine field of that order, which would split it.", "The remaining notes are on the crystal's structure and ground state.", "r²SCAN can give a metal moments that are too large, or that the real one lacks, and can choose the wrong order."], "caution": "Some of these results are doubtful; see the notes after them.", "structure": {"cell": {"a": 14.013, "b": 3.882, "c": 6.202, "beta": 105.76}, "sites": [["V", "4i", 0.2751, 0, 0.3542], ["Rh", "2a", 0, 0, 0], ["Pt", "4i", 0.0981, 0, 0.4563], ["Pt", "4i", 0.182, 0, 0.9133], ["Pt", "4i", 0.3559, 0, 0.7962], ["Pt", "4i", 0.4517, 0, 0.2693]], "relaxed_in": "r²SCAN", "starting_structure": "a calculated one from the Alexandria database"}, "values": {"sites": {"V": {"Vzz_1e21_V_per_m2": -1.43, "asymmetry": 0.33, "isotope": "51V", "quadrupole_coupling_size_MHz": 1.8, "highest_NQR_line_MHz": 0.382}, "Rh": {"Vzz_1e21_V_per_m2": 1.72, "asymmetry": 0.97}, "Pt1": {"Vzz_1e21_V_per_m2": 7.64, "asymmetry": 0.24, "Vzz_axis": "at 49° to its shortest bond (to V)"}, "Pt2": {"Vzz_1e21_V_per_m2": -2.97, "asymmetry": 0.49, "Vzz_axis": "at 57° to its shortest bond (to V)"}, "Pt3": {"Vzz_1e21_V_per_m2": 7.49, "asymmetry": 0.75, "Vzz_axis": "at 52° to its shortest bond (to V)"}, "Pt4": {"Vzz_1e21_V_per_m2": 4.83, "asymmetry": 0.04, "Vzz_axis": "along its bonds to Pt and V"}}}, "ground_state": {"method": "r²SCAN", "program": "dft", "energy_above_hull_meV_per_atom": 45, "magnetic_order": "ferromagnetic"}, "notes_on_the_results": {"notes": ["By Löwdin's projections in the DFT code, Pt1's d orbitals hold 8.93 electrons, and dxy + dx²−y² − (dxz + dyz)/2 − dz² is −0.02, with z along the axis of Vzz; Pt3's d orbitals hold 8.93 electrons, and dxy + dx²−y² − (dxz + dyz)/2 − dz² is +0.03, with z along the axis of Vzz; Pt4's d orbitals hold 8.96 electrons, and dxy + dx²−y² − (dxz + dyz)/2 − dz² is +0.05, with z along the axis of Vzz. These counts move charge from anions to cations, so they compare only between sites with like neighbours, and to about 0.03 electron. A positive imbalance makes Vzz more positive, but uneven p orbitals, which aren't counted, often outweigh it.", "The gradient at Pt1, Pt2, Pt3 and Pt4 is what is left of large parts that cancel.", "At V and Rh, a coarser mesh of k-points may change the gradient by up to a quarter, or by 0.04 × 10²¹ V/m² where it is small.", "We haven't compared a gradient at Pt1, Pt2, Pt3 and Pt4 with measurement, so the known error doesn't cover it.", "Where the asymmetry is near 1, Vzz's sign and axis say little."]}, "run_times": {"this_property": ["r²SCAN single point with electric field gradients (11 atoms, 1,250 k-points, spin-polarised): 3.4 min on 16 vCPUs (Intel Xeon).", "r²SCAN single point with electric field gradients on a coarser k-mesh as a check (11 atoms, 600 k-points, spin-polarised): 3.5 min on 16 vCPUs (Intel Xeon).", "r²SCAN single point (11 atoms, 640 k-points, spin-polarised): 89 s on 16 vCPUs (AMD EPYC).", "Together these used 2.2 vCPU-hours."]}}